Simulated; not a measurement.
{"step": "HCl* → Cl* + H*", "face": "ScSi(010)", "about": "Part of a network of reactions for the thermal atomic layer deposition of ScSi on itself. The slab was cut from the crystal at rev-vdW-DF2's lattice (a = 3.975, b = 9.870, c = 3.658 Å), and is 7.6 Å thick, with its lowest 50% of atoms held and Sc and Si outermost. In rev-vdW-DF2 it had the lowest surface energy of 26 endings of 9 low-index faces that aren't polar, each in its smallest cell, at chemical potentials midway between those of the film's equilibria with its two neighbouring solids. In rev-vdW-DF2's tests of this slab with Cl, CO and an adatom, a finer k-mesh than the energies' moved an energy of adsorption by up to 0.01 eV (0.6%), a wider cell (where the site was the same) by 0.007 eV (0.3%), and more held layers by 0.02 eV (1.1%), where the percentages are of those energies' mean size. Its low work function can bring the program's warning of density in the vacuum, but 7.5 Å more vacuum moved the energies of HN(CH₃)₂, CH₃ and Br by at most 0.001 eV (0.1% of their binding).", "method": "Plane-wave PAW DFT in our DFT code. rev-vdW-DF2 made the structures and vibrations, from starts that learned potentials proposed, and r²SCAN+rVV10, optB88-vdW and RPBE are single points on those structures. optB88-vdW is close kin to rev-vdW-DF2, so their agreement shows little, and RPBE has no dispersion, so it binds large fragments too weakly. A star marks what is adsorbed. Each fragment is alone in its cell on a clean face, where a film that grows is crowded and rough. Energies are electronic, with no zero-point energy unless they say so. The slab is Sc32Si32, with its lowest 32 atoms held, in a cell of 1.16 nm² by 25 Å, with a dipole correction. Its k-mesh is 2×2 shifted for structures and 3×3 for energies, which are extrapolated from a Gaussian smearing of 0.2 eV. Each energy had a search for lower electronic states. rev-vdW-DF2's also tested for a magnet, and the other methods have spin only where it found one. Wavenumbers are with the slab held still, so by the reduced mass the stretch of a bond to one of its atoms is too low, by up to about half where that atom is much the lighter. Reactants and products are each at their lowest found, and apart, from runs that aren't among those timed here. Free molecules and solids were relaxed in rev-vdW-DF2 too, in cells and meshes of their own, and each method has one cutoff for them and the slab. Atoms count as bonded within 1.22 times the sum of their covalent radii plus 0.1 Å, and hollows of different stacking aren't told apart.", "search": "The learned potential PET-MAD began 18 scans and 40 guesses with the bonds half made, and refined the lowest, which it also tried at 24 other places. Another learned potential climbed from 32 copies of the lowest tops. DFT tried 1 of the lowest paths, and a lower one may exist. Moves between sites and conformers are taken to be faster than the step. One calculator jumped between all these structures, which is the likely cause of any warning on its trajectory's energy.", "known_errors": ["Against 15 barriers of small molecules on Ru, Rh, Ir and NiAl, derived from measurements (three are those of functionals that match molecular beams, one of them RPBE), the mean absolute error was 0.41 eV (46% of the mean size) in rev-vdW-DF2, 0.50 (55%) in r²SCAN+rVV10, 0.35 (39%) in optB88-vdW and 0.16 (18%) in RPBE. On average rev-vdW-DF2 put the 7 from the gas 0.56 eV (77%) too low, the 5 splittings on the surface 0.29 eV (31%) too low and the 3 recombinations 0.28 eV (22%) too high. In rev-vdW-DF2, 29 differences between them of over 0.2 eV (0.87 on average) were 58% off, and 86% had the right sign. So rev-vdW-DF2 missed our pass mark (0.2 eV and 25%, with differences under 50% off and 85% right in sign). RPBE met it. Trends between faces are barely tested. No measured case had a halogen, a precursor or a large ligand, or was on Mo or a silicide.", "A random 162 steps were searched again on PET-MAD alone, about three times as hard and from another seed. In rev-vdW-DF2 its top was over 0.1 eV lower (about 14% of a typical barrier) in 24, and that much higher in 11. Only 10 of the lower ones were converged saddles that lead to the products, and those were at most 0.5 eV lower.", "As a test of the program alone, VASP made r²SCAN+rVV10 single points on the same structures for 1099 steps of smaller fragments without spin. Its barriers differed from our DFT code's by a mean 0.004 eV (0.6% of their mean size), and by at most 0.03."], "outcome": "On the lowest proposed path DFT found no saddle, and its start relaxed straight to the products. The top is no stationary point: DFT relaxed it with its reacting coordinates held where PET-MAD's path was highest, and with springs on any other bond within the adsorbate that was about to part.", "in_rev-vdW-DF2": {"apart": {"Cl*": "Cl to 2 Sc", "H*": "H to 2 Sc"}, "along_the_path": {"top": {"eV_against_the_top_on_the_structures_mesh": 0.0, "parting_Cl1–H2_Å": 1.31, "bonded": "Cl to 1 Sc"}, "after": {"eV_against_the_top_on_the_structures_mesh": -1.74, "parting_Cl1–H2_Å": 3.05, "bonded": "Cl to 1 Sc; H to 2 Sc and 1 Si"}}, "at_the_top": {"bonds_to_the_slab_Å": {"Cl1–Sc(s)": [2.8]}, "own_bonds_Å": {"Cl1–H2": 1.31}, "bader_charge_e": -0.19, "bader_charges_e": {"Cl1": -0.43, "H2": 0.24}, "work_function_eV": {"clean": 2.93, "with_it": 3.01}, "d_band_centre_of_the_bonded_atoms_when_clean_eV": 1.38, "largest_move_of_a_slab_atom_Å": 0.06, "wavenumbers_cm-1": "388i 326i 66 91 110 2304", "structure_Å": "Cl1 0.00 0.00 2.64; H2 0.98 -0.17 1.78; Sc(s) -0.87 -0.64 0.05"}}, "notes": ["HCl* has no energy, as it relaxed to Cl* + H*.", "No barrier was sought between the gas and its adsorbed state."], "run_times": ["a search for a fragment's poses with the learned potential PET-MAD (66 atoms): 144 s on 16 vCPUs (AMD EPYC).", "a search for a step's saddles with the learned potential PET-MAD (66 atoms): 834 s on 16 vCPUs (AMD EPYC).", "rev-vdW-DF2 search for a saddle and its ends in our DFT code, with the learned potential PET-MAD choosing the steps (66 atoms): 1,097 s on 16 vCPUs (Intel Xeon).", "rev-vdW-DF2 relaxation of a slab in our DFT code (64 atoms): 66 s on 16 vCPUs (Intel Xeon).", "rev-vdW-DF2 single point on a slab in our DFT code, with a search for lower electronic states, 3 runs (64 to 66 atoms): 26 to 242 s each on 16 vCPUs (AMD EPYC, Intel Xeon).", "r²SCAN+rVV10 single point on a slab in our DFT code, with a search for lower electronic states, 2 runs (64 to 66 atoms): 99 to 115 s each on 16 vCPUs (AMD EPYC).", "optB88-vdW single point on a slab in our DFT code, with a search for lower electronic states, 2 runs (64 to 66 atoms): 34 to 55 s each on 16 vCPUs (AMD EPYC, Intel Xeon).", "RPBE single point on a slab in our DFT code, with a search for lower electronic states, 2 runs (64 to 66 atoms): 48 to 60 s each on 16 vCPUs (AMD EPYC, Intel Xeon).", "searches for saddles and their ends with a learned potential, and not DFT (66 atoms): 24 s on one shared H100.", "rev-vdW-DF2 force constants of an adsorbate by finite differences in our DFT code (66 atoms): 173 s on 16 vCPUs (Intel Xeon)."]}